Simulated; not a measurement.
{"material": "amorphous Ho₀.₉Zr₀.₁O₁.₅₅ on 4H-SiC", "family": "amorphous insulators on GaN and silicon carbide", "design": {"channel": "4H-SiC", "host": "Ho", "guest": "Zr", "share": 0.1, "nitrogen": 0}, "what": "one periodic stack of amorphous Ho₀.₉Zr₀.₁O₁.₅₅ and 4H-SiC(0001), with two interfaces", "formula": "Ho32Zr4C120H24O68Si120", "method": "Quenched from the melt with the learned potential PET-MAD, and partly relaxed in r²SCAN (our DFT code) with the channel's inner planes held. The barriers use this stack's line-up, HSE06 edges for the channel, and dielectric-dependent PBE0 edges for the vibrating glass. The channel is two mirrored halves, whose backs are capped with hydrogen and face each other across a gap.", "check_against_measurements": {"summary": "Barriers for holes were compared with 18 photoemission values from three groups, mostly of simple oxides on GaN. A change of insulator within one group's values was 0.63 eV off, against 1.03 eV for predicting no change, but among the metal oxides alone it was hardly better than predicting no change. Barriers for electrons failed the same check (1.6 eV off, no better than no change), and oxynitrides, the interface's own dipole and the other properties are unchecked.", "properties": {"barrier for holes": {"bar": "missed, with an error in a change of 0.63 eV, where 0.5 was allowed and predicting no change gives 1.03", "least_change_taken_as_resolved": "0.65 eV"}}, "failed": {"barrier for electrons": "an error in a change of 1.63 eV, against a bar of 0.50 and 1.60 for predicting no change"}}, "known_limit": "Against 12 measured cases on GaN and SiC, ten of this method's conduction edges were within about 0.8 eV, as often high as low. MgO's was about 3 eV too low, and that of an oxide of Al and Ti 1.5 eV too high. So a change in the barrier for electrons between insulators was no better than predicting none. Where our DFT code holds a lanthanide's 4f shell in the core, it uses pslibrary's PAW files with an added f projector. That projector was set by agreement with VASP, so a repeat in VASP isn't wholly independent.", "caveats": ["The learned potential treated Ho as Y. DFT has Ho with its 4f shell in the core, so the edges leave out any 4f levels.", "By our own rule, a cell is partly crystallised if its cations' strongest Bragg peak is over half a perfect crystal's. Glassy ones have 0.15 to 0.4 of it, and some lie between.", "The hybrid's gaps of these glasses can miss those of real films by about 2 eV either way. Silica's is 9.9 eV against a measured 8.9 (Afanas'ev and Stesmans, 2000), and MgO's barriers on GaN are 2.3 eV for holes and 0.1 for electrons, against a measured 1.2 and 2.8 (Supardan and colleagues, 2019)."], "quench_ps": 13.8, "partly_crystallised": false, "strongest_bragg_peak_of_the_cations": 0.421, "barriers_ev": {"electrons": 0.413, "holes": 2.169}, "r2scan_gap_at_one_k_point_ev": 1.561, "largest_force_left_ev_angstrom": 0.129, "structure_from_learned_potential": {"lattice_angstrom": [[9.228, 5.328, 0.0], [-9.228, 5.328, 0.0], [0.0, 0.0, 45.109]], "sites_fractional": [["Si", 0.9982, 0.5012, 0.6075], ["Si", 0.1681, 0.8386, 0.6067], ["Si", 0.9928, 0.9957, 0.608], ["Si", 0.1652, 0.3315, 0.6084], ["Si", 0.3299, 0.6671, 0.6094], ["Si", 0.3318, 0.17, 0.6082], ["Si", 0.5001, 0.5041, 0.608], ["Si", 0.6651, 0.832, 0.607], ["Si", 0.4984, 0.9981, 0.6058], ["Si", 0.6629, 0.3355, 0.6083], ["Si", 0.8381, 0.6689, 0.6075], ["Si", 0.8321, 0.17, 0.6091], ["C", 0.1653, 0.6687, 0.594], ["C", 0.3344, 0.0047, 0.5933], ["C", 0.163, 0.1643, 0.5945], ["C", 0.3311, 0.5004, 0.5945], ["C", 0.4976, 0.8304, 0.5934], ["C", 0.4976, 0.3353, 0.5941], ["C", 0.6689, 0.6676, 0.5938], ["C", 0.8303, 0.0024, 0.5941], ["C", 0.6661, 0.1691, 0.5943], ["C", 0.8312, 0.4992, 0.5937], ["C", 0.0004, 0.8353, 0.593], ["C", 0.9994, 0.3338, 0.5946], ["Si", 0.1665, 0.6669, 0.552], ["Si", 0.3334, 0.0011, 0.5515], ["Si", 0.166, 0.1662, 0.5521], ["Si", 0.3328, 0.5001, 0.5523], ["Si", 0.4992, 0.8321, 0.5517], ["Si", 0.4995, 0.3336, 0.552], ["Si", 0.6671, 0.6666, 0.5518], ["Si", 0.8329, 0.0008, 0.552], ["Si", 0.667, 0.1674, 0.552], ["Si", 0.8328, 0.4998, 0.5518], ["Si", 1.0, 0.8337, 0.5515], ["Si", 0.9998, 0.3331, 0.5521], ["C", 0.1667, 0.5, 0.5379], ["C", 0.3333, 0.8333, 0.5379], ["C", 0.1667, 1.0, 0.5379], ["C", 0.3333, 0.3333, 0.5379], ["C", 0.5, 0.6667, 0.5379], ["C", 0.5, 0.1667, 0.5379], ["C", 0.6667, 0.5, 0.5379], ["C", 0.8333, 0.8333, 0.5379], ["C", 0.6667, 1.0, 0.5379], ["C", 0.8333, 0.3333, 0.5379], ["C", 0.0, 0.6667, 0.5379], ["C", 0.0, 0.1667, 0.5379], ["Si", 0.1667, 0.5, 0.4959], ["Si", 0.3333, 0.8333, 0.4959], ["Si", 0.1667, 1.0, 0.4959], ["Si", 0.3333, 0.3333, 0.4959], ["Si", 0.5, 0.6667, 0.4959], ["Si", 0.5, 0.1667, 0.4959], ["Si", 0.6667, 0.5, 0.4959], ["Si", 0.8333, 0.8333, 0.4959], ["Si", 0.6667, 1.0, 0.4959], ["Si", 0.8333, 0.3333, 0.4959], ["Si", 0.0, 0.6667, 0.4959], ["Si", 0.0, 0.1667, 0.4959], ["C", 0.1667, 0.6667, 0.4819], ["C", 0.3333, 0.0, 0.4819], ["C", 0.1667, 0.1667, 0.4819], ["C", 0.3333, 0.5, 0.4819], ["C", 0.5, 0.8333, 0.4819], ["C", 0.5, 0.3333, 0.4819], ["C", 0.6667, 0.6667, 0.4819], ["C", 0.8333, 0.0, 0.4819], ["C", 0.6667, 0.1667, 0.4819], ["C", 0.8333, 0.5, 0.4819], ["C", 0.0, 0.8333, 0.4819], ["C", 0.0, 0.3333, 0.4819], ["Si", 0.1667, 0.6667, 0.44], ["Si", 0.3333, 0.0, 0.44], ["Si", 0.1667, 0.1667, 0.44], ["Si", 0.3333, 0.5, 0.44], ["Si", 0.5, 0.8333, 0.44], ["Si", 0.5, 0.3333, 0.44], ["Si", 0.6667, 0.6667, 0.44], ["Si", 0.8333, 0.0, 0.44], ["Si", 0.6667, 0.1667, 0.44], ["Si", 0.8333, 0.5, 0.44], ["Si", 0.0, 0.8333, 0.44], ["Si", 0.0, 0.3333, 0.44], ["C", 1.0, 0.5, 0.4262], ["C", 0.1667, 0.8333, 0.4262], ["C", 0.0, 0.0, 0.4262], ["C", 0.1667, 0.3333, 0.4262], ["C", 0.3333, 0.6667, 0.4262], ["C", 0.3333, 0.1667, 0.4262], ["C", 0.5, 0.5, 0.4262], ["C", 0.6667, 0.8333, 0.4262], ["C", 0.5, 1.0, 0.4262], ["C", 0.6667, 0.3333, 0.4262], ["C", 0.8333, 0.6667, 0.4262], ["C", 0.8333, 0.1667, 0.4262], ["Si", 1.0, 0.5, 0.3842], ["Si", 0.1667, 0.8333, 0.3842], ["Si", 0.0, 0.0, 0.3842], ["Si", 0.1667, 0.3333, 0.3842], ["Si", 0.3333, 0.6667, 0.3842], ["Si", 0.3333, 0.1667, 0.3842], ["Si", 0.5, 0.5, 0.3842], ["Si", 0.6667, 0.8333, 0.3842], ["Si", 0.5, 1.0, 0.3842], ["Si", 0.6667, 0.3333, 0.3842], ["Si", 0.8333, 0.6667, 0.3842], ["Si", 0.8333, 0.1667, 0.3842], ["C", 0.1667, 0.6667, 0.3703], ["C", 0.3333, 0.0, 0.3703], ["C", 0.1667, 0.1667, 0.3703], ["C", 0.3333, 0.5, 0.3703], ["C", 0.5, 0.8333, 0.3703], ["C", 0.5, 0.3333, 0.3703], ["C", 0.6667, 0.6667, 0.3703], ["C", 0.8333, 0.0, 0.3703], ["C", 0.6667, 0.1667, 0.3703], ["C", 0.8333, 0.5, 0.3703], ["C", 0.0, 0.8333, 0.3703], ["C", 0.0, 0.3333, 0.3703], ["H", 0.1667, 0.6667, 0.3465], ["H", 0.3333, 0.0, 0.3465], ["H", 0.1667, 0.1667, 0.3465], ["H", 0.3333, 0.5, 0.3465], ["H", 0.5, 0.8333, 0.3465], ["H", 0.5, 0.3333, 0.3465], ["H", 0.6667, 0.6667, 0.3465], ["H", 0.8333, 0.0, 0.3465], ["H", 0.6667, 0.1667, 0.3465], ["H", 0.8333, 0.5, 0.3465], ["H", 0.0, 0.8333, 0.3465], ["H", 0.0, 0.3333, 0.3465], ["Si", 0.0003, 0.5029, 0.9988], ["Si", 0.1606, 0.8297, 0.0006], ["Si", 0.0004, 0.9969, 0.999], ["Si", 0.1682, 0.3356, 0.9993], ["Si", 0.3336, 0.6727, 0.9982], ["Si", 0.3339, 0.1688, 0.9982], ["Si", 0.4989, 0.5058, 0.9997], ["Si", 0.6686, 0.8366, 0.9997], ["Si", 0.5011, 0.0006, 0.0034], ["Si", 0.6694, 0.3332, 0.9993], ["Si", 0.8263, 0.6614, 0.0003], ["Si", 0.8354, 0.1676, 0.9992], ["C", 0.1668, 0.6676, 0.0139], ["C", 0.3313, 0.0002, 0.0133], ["C", 0.1669, 0.1658, 0.0131], ["C", 0.3325, 0.5043, 0.0136], ["C", 0.5013, 0.8343, 0.0144], ["C", 0.5008, 0.3354, 0.0126], ["C", 0.6652, 0.6691, 0.0145], ["C", 0.8358, 0.0018, 0.0135], ["C", 0.6686, 0.1674, 0.0141], ["C", 0.8328, 0.499, 0.0143], ["C", 0.9956, 0.8301, 0.0142], ["C", 0.0001, 0.3349, 0.0133], ["Si", 0.1665, 0.6662, 0.0555], ["Si", 0.333, 0.0002, 0.0558], ["Si", 0.1667, 0.1666, 0.0552], ["Si", 0.333, 0.501, 0.0553], ["Si", 0.5002, 0.8331, 0.056], ["Si", 0.5, 0.334, 0.055], ["Si", 0.6664, 0.6671, 0.0558], ["Si", 0.8342, 0.0005, 0.0554], ["Si", 0.6673, 0.1669, 0.056], ["Si", 0.8333, 0.4998, 0.0557], ["Si", 0.9989, 0.8326, 0.0558], ["Si", 0.0001, 0.3337, 0.0552], ["C", 0.1667, 0.5, 0.0697], ["C", 0.3333, 0.8333, 0.0697], ["C", 0.1667, 1.0, 0.0697], ["C", 0.3333, 0.3333, 0.0697], ["C", 0.5, 0.6667, 0.0697], ["C", 0.5, 0.1667, 0.0697], ["C", 0.6667, 0.5, 0.0697], ["C", 0.8333, 0.8333, 0.0697], ["C", 0.6667, 1.0, 0.0697], ["C", 0.8333, 0.3333, 0.0697], ["C", 0.0, 0.6667, 0.0697], ["C", 0.0, 0.1667, 0.0697], ["Si", 0.1667, 0.5, 0.1116], ["Si", 0.3333, 0.8333, 0.1116], ["Si", 0.1667, 1.0, 0.1116], ["Si", 0.3333, 0.3333, 0.1116], ["Si", 0.5, 0.6667, 0.1116], ["Si", 0.5, 0.1667, 0.1116], ["Si", 0.6667, 0.5, 0.1116], ["Si", 0.8333, 0.8333, 0.1116], ["Si", 0.6667, 1.0, 0.1116], ["Si", 0.8333, 0.3333, 0.1116], ["Si", 0.0, 0.6667, 0.1116], ["Si", 0.0, 0.1667, 0.1116], ["C", 0.1667, 0.6667, 0.1256], ["C", 0.3333, 0.0, 0.1256], ["C", 0.1667, 0.1667, 0.1256], ["C", 0.3333, 0.5, 0.1256], ["C", 0.5, 0.8333, 0.1256], ["C", 0.5, 0.3333, 0.1256], ["C", 0.6667, 0.6667, 0.1256], ["C", 0.8333, 0.0, 0.1256], ["C", 0.6667, 0.1667, 0.1256], ["C", 0.8333, 0.5, 0.1256], ["C", 0.0, 0.8333, 0.1256], ["C", 0.0, 0.3333, 0.1256], ["Si", 0.1667, 0.6667, 0.1675], ["Si", 0.3333, 0.0, 0.1675], ["Si", 0.1667, 0.1667, 0.1675], ["Si", 0.3333, 0.5, 0.1675], ["Si", 0.5, 0.8333, 0.1675], ["Si", 0.5, 0.3333, 0.1675], ["Si", 0.6667, 0.6667, 0.1675], ["Si", 0.8333, 0.0, 0.1675], ["Si", 0.6667, 0.1667, 0.1675], ["Si", 0.8333, 0.5, 0.1675], ["Si", 0.0, 0.8333, 0.1675], ["Si", 0.0, 0.3333, 0.1675], ["C", 1.0, 0.5, 0.1813], ["C", 0.1667, 0.8333, 0.1813], ["C", 0.0, 0.0, 0.1813], ["C", 0.1667, 0.3333, 0.1813], ["C", 0.3333, 0.6667, 0.1813], ["C", 0.3333, 0.1667, 0.1813], ["C", 0.5, 0.5, 0.1813], ["C", 0.6667, 0.8333, 0.1813], ["C", 0.5, 1.0, 0.1813], ["C", 0.6667, 0.3333, 0.1813], ["C", 0.8333, 0.6667, 0.1813], ["C", 0.8333, 0.1667, 0.1813], ["Si", 1.0, 0.5, 0.2233], ["Si", 0.1667, 0.8333, 0.2233], ["Si", 0.0, 0.0, 0.2233], ["Si", 0.1667, 0.3333, 0.2233], ["Si", 0.3333, 0.6667, 0.2233], ["Si", 0.3333, 0.1667, 0.2233], ["Si", 0.5, 0.5, 0.2233], ["Si", 0.6667, 0.8333, 0.2233], ["Si", 0.5, 1.0, 0.2233], ["Si", 0.6667, 0.3333, 0.2233], ["Si", 0.8333, 0.6667, 0.2233], ["Si", 0.8333, 0.1667, 0.2233], ["C", 0.1667, 0.6667, 0.2372], ["C", 0.3333, 0.0, 0.2372], ["C", 0.1667, 0.1667, 0.2372], ["C", 0.3333, 0.5, 0.2372], ["C", 0.5, 0.8333, 0.2372], ["C", 0.5, 0.3333, 0.2372], ["C", 0.6667, 0.6667, 0.2372], ["C", 0.8333, 0.0, 0.2372], ["C", 0.6667, 0.1667, 0.2372], ["C", 0.8333, 0.5, 0.2372], ["C", 0.0, 0.8333, 0.2372], ["C", 0.0, 0.3333, 0.2372], ["H", 0.1667, 0.6667, 0.261], ["H", 0.3333, 0.0, 0.261], ["H", 0.1667, 0.1667, 0.261], ["H", 0.3333, 0.5, 0.261], ["H", 0.5, 0.8333, 0.261], ["H", 0.5, 0.3333, 0.261], ["H", 0.6667, 0.6667, 0.261], ["H", 0.8333, 0.0, 0.261], ["H", 0.6667, 0.1667, 0.261], ["H", 0.8333, 0.5, 0.261], ["H", 0.0, 0.8333, 0.261], ["H", 0.0, 0.3333, 0.261], ["Zr", 0.6416, 0.6933, 0.8], ["O", 0.0494, 0.5071, 0.6991], ["O", 0.2152, 0.8427, 0.7023], ["Ho", 0.6273, 0.4562, 0.9352], ["Ho", 0.0432, 0.6883, 0.6743], ["Ho", 0.3591, 0.0167, 0.6735], ["Zr", 0.546, 0.3284, 0.8021], ["O", 0.1791, 0.854, 0.6429], ["O", 0.8683, 0.1009, 0.8536], ["O", 0.5874, 0.0079, 0.8336], ["O", 0.0494, 0.9461, 0.8382], ["O", 0.9641, 0.5122, 0.7733], ["O", 0.7085, 0.27, 0.8992], ["O", 0.0613, 0.2981, 0.8112], ["O", 0.7997, 0.9084, 0.7993], ["O", 0.4769, 0.7259, 0.7858], ["Ho", 0.8171, 0.35, 0.6771], ["Ho", 0.0609, 0.3052, 0.8654], ["O", 0.9993, 0.5099, 0.9632], ["O", 0.3495, 0.7021, 0.9628], ["O", 0.6364, 0.6788, 0.8444], ["Ho", 0.9052, 0.3492, 0.9297], ["O", 0.8078, 0.6454, 0.9645], ["Ho", 0.3019, 0.3177, 0.7399], ["O", 0.0036, 0.4658, 0.8844], ["Ho", 0.149, 0.1397, 0.8113], ["Ho", 0.5178, 0.3875, 0.6778], ["O", 0.4246, 0.4479, 0.8054], ["Ho", 0.6549, 0.9903, 0.6713], ["O", 0.9919, 0.4995, 0.6439], ["Ho", 0.3982, 0.9487, 0.8069], ["O", 0.2688, 0.5345, 0.8525], ["O", 0.1607, 0.8174, 0.9025], ["O", 0.4214, 0.5037, 0.7052], ["Ho", 0.8288, 0.8833, 0.8617], ["O", 0.3117, 0.164, 0.705], ["Ho", 0.1918, 0.9517, 0.7403], ["O", 0.3312, 0.1761, 0.6455], ["O", 0.361, 0.116, 0.9034], ["Ho", 0.7646, 0.5322, 0.7453], ["O", 0.6805, 0.6982, 0.7523], ["O", 0.0241, 0.2334, 0.9126], ["Ho", 0.7933, 0.1183, 0.8086], ["O", 0.2274, 0.2275, 0.8624], ["Ho", 0.0024, 0.3713, 0.7416], ["Ho", 0.2578, 0.5343, 0.8017], ["Ho", 0.7802, 0.7696, 0.6772], ["O", 0.5882, 0.1285, 0.6944], ["O", 0.7411, 0.5586, 0.7961], ["Ho", 0.3437, 0.9532, 0.9376], ["O", 0.9726, 0.9808, 0.644], ["O", 0.6792, 0.3273, 0.9635], ["O", 0.4939, 0.9854, 0.6418], ["O", 0.1105, 0.2802, 0.7087], ["Ho", 0.5078, 0.7127, 0.9297], ["O", 0.438, 0.4646, 0.9079], ["O", 0.5789, 0.3603, 0.8468], ["O", 0.3358, 0.1629, 0.9618], ["O", 0.8252, 0.176, 0.6465], ["Ho", 0.5402, 0.0656, 0.8772], ["O", 0.5379, 0.3442, 0.753], ["Zr", 0.1891, 0.0043, 0.8747], ["O", 0.2504, 0.4918, 0.7533], ["Ho", 0.174, 0.6822, 0.8644], ["Ho", 0.4395, 0.4619, 0.8588], ["O", 0.6563, 0.3395, 0.645], ["O", 0.1522, 0.8305, 0.9646], ["O", 0.1258, 0.1119, 0.7616], ["Zr", 0.9926, 0.6693, 0.7992], ["Ho", 0.6138, 0.157, 0.7445], ["O", 0.8202, 0.1275, 0.7561], ["O", 0.319, 0.6621, 0.6455], ["O", 0.7484, 0.5538, 0.6956], ["Ho", 0.115, 0.1286, 0.6771], ["Ho", 0.4855, 0.6928, 0.737], ["O", 0.3135, 0.9323, 0.8538], ["O", 0.6709, 0.8457, 0.9637], ["O", 0.6672, 0.8303, 0.6434], ["O", 0.6629, 0.8627, 0.7084], ["O", 0.967, 0.6372, 0.8433], ["Ho", 0.9744, 0.773, 0.931], ["O", 0.1772, 0.3362, 0.9638], ["O", 0.8605, 0.6791, 0.6435], ["O", 0.8328, 0.1659, 0.9629], ["Ho", 0.7962, 0.4621, 0.8691], ["O", 0.9943, 0.7978, 0.7656], ["O", 0.2037, 0.7162, 0.8098], ["Ho", 0.2463, 0.261, 0.9278], ["O", 0.6525, 0.2183, 0.7928], ["O", 0.161, 0.3192, 0.6451], ["Ho", 0.8577, 0.0134, 0.9322], ["O", 0.3547, 0.1401, 0.8057], ["O", 0.0079, 0.9575, 0.9004], ["Ho", 0.8708, 0.9466, 0.7488], ["O", 0.7107, 0.8383, 0.9039], ["O", 0.9959, 0.9808, 0.9627], ["O", 0.9702, 0.92, 0.7055], ["O", 0.4724, 0.894, 0.9098], ["O", 0.5031, 0.5205, 0.9638], ["O", 0.7961, 0.3543, 0.726], ["Ho", 0.2275, 0.4895, 0.6778], ["O", 0.5043, 0.5114, 0.6442], ["O", 0.3954, 0.9741, 0.7575], ["O", 0.8009, 0.59, 0.9052]]}, "structure_after_r2scan": {"lattice_angstrom": [[9.228, 5.328, 0.0], [-9.228, 5.328, 0.0], [0.0, 0.0, 45.109]], "sites_fractional": [["Si", 0.9975, 0.4978, 0.6074], ["Si", 0.1682, 0.8359, 0.6069], ["Si", 0.992, 0.9923, 0.608], ["Si", 0.1653, 0.3276, 0.6086], ["Si", 0.3285, 0.6625, 0.6096], ["Si", 0.3328, 0.1662, 0.6082], ["Si", 0.5003, 0.5004, 0.6083], ["Si", 0.665, 0.8283, 0.6072], ["Si", 0.4999, 0.9944, 0.606], ["Si", 0.6637, 0.332, 0.608], ["Si", 0.8392, 0.6656, 0.6073], ["Si", 0.8322, 0.1668, 0.609], ["C", 0.1649, 0.6659, 0.5942], ["C", 0.3355, 0.0013, 0.5936], ["C", 0.1633, 0.1611, 0.5947], ["C", 0.3313, 0.4971, 0.5948], ["C", 0.4972, 0.8265, 0.5937], ["C", 0.4981, 0.3324, 0.5942], ["C", 0.6691, 0.6645, 0.5941], ["C", 0.8299, 0.9994, 0.5942], ["C", 0.6663, 0.1659, 0.5942], ["C", 0.8312, 0.4962, 0.5935], ["C", 0.0009, 0.8331, 0.593], ["C", 0.9999, 0.3311, 0.5948], ["Si", 0.1664, 0.6664, 0.5521], ["Si", 0.3336, 0.0006, 0.5517], ["Si", 0.166, 0.1654, 0.5522], ["Si", 0.3328, 0.4995, 0.5524], ["Si", 0.4991, 0.8313, 0.5518], ["Si", 0.4995, 0.3331, 0.552], ["Si", 0.6671, 0.6661, 0.552], ["Si", 0.8327, 0.0003, 0.552], ["Si", 0.6671, 0.1668, 0.552], ["Si", 0.8327, 0.4993, 0.5518], ["Si", 0.0002, 0.8334, 0.5516], ["Si", 0.9999, 0.3326, 0.5522], ["C", 0.1667, 0.5, 0.5379], ["C", 0.3333, 0.8333, 0.5379], ["C", 0.1667, 1.0, 0.5379], ["C", 0.3333, 0.3333, 0.5379], ["C", 0.5, 0.6667, 0.5379], ["C", 0.5, 0.1667, 0.5379], ["C", 0.6667, 0.5, 0.5379], ["C", 0.8333, 0.8333, 0.5379], ["C", 0.6667, 1.0, 0.5379], ["C", 0.8333, 0.3333, 0.5379], ["C", 0.0, 0.6667, 0.5379], ["C", 0.0, 0.1667, 0.5379], ["Si", 0.1667, 0.5, 0.4959], ["Si", 0.3333, 0.8333, 0.4959], ["Si", 0.1667, 1.0, 0.4959], ["Si", 0.3333, 0.3333, 0.4959], ["Si", 0.5, 0.6667, 0.4959], ["Si", 0.5, 0.1667, 0.4959], ["Si", 0.6667, 0.5, 0.4959], ["Si", 0.8333, 0.8333, 0.4959], ["Si", 0.6667, 1.0, 0.4959], ["Si", 0.8333, 0.3333, 0.4959], ["Si", 0.0, 0.6667, 0.4959], ["Si", 0.0, 0.1667, 0.4959], ["C", 0.1667, 0.6667, 0.4819], ["C", 0.3333, 0.0, 0.4819], ["C", 0.1667, 0.1667, 0.4819], ["C", 0.3333, 0.5, 0.4819], ["C", 0.5, 0.8333, 0.4819], ["C", 0.5, 0.3333, 0.4819], ["C", 0.6667, 0.6667, 0.4819], ["C", 0.8333, 0.0, 0.4819], ["C", 0.6667, 0.1667, 0.4819], ["C", 0.8333, 0.5, 0.4819], ["C", 0.0, 0.8333, 0.4819], ["C", 0.0, 0.3333, 0.4819], ["Si", 0.1667, 0.6667, 0.44], ["Si", 0.3333, 0.0, 0.44], ["Si", 0.1667, 0.1667, 0.44], ["Si", 0.3333, 0.5, 0.44], ["Si", 0.5, 0.8333, 0.44], ["Si", 0.5, 0.3333, 0.44], ["Si", 0.6667, 0.6667, 0.44], ["Si", 0.8333, 0.0, 0.44], ["Si", 0.6667, 0.1667, 0.44], ["Si", 0.8333, 0.5, 0.44], ["Si", 0.0, 0.8333, 0.44], ["Si", 0.0, 0.3333, 0.44], ["C", 1.0, 0.5, 0.4262], ["C", 0.1667, 0.8333, 0.4262], ["C", 0.0, 0.0, 0.4262], ["C", 0.1667, 0.3333, 0.4262], ["C", 0.3333, 0.6667, 0.4262], ["C", 0.3333, 0.1667, 0.4262], ["C", 0.5, 0.5, 0.4262], ["C", 0.6667, 0.8333, 0.4262], ["C", 0.5, 1.0, 0.4262], ["C", 0.6667, 0.3333, 0.4262], ["C", 0.8333, 0.6667, 0.4262], ["C", 0.8333, 0.1667, 0.4262], ["Si", 1.0, 0.5, 0.3842], ["Si", 0.1667, 0.8333, 0.3842], ["Si", 0.0, 0.0, 0.3842], ["Si", 0.1667, 0.3333, 0.3842], ["Si", 0.3333, 0.6667, 0.3842], ["Si", 0.3333, 0.1667, 0.3842], ["Si", 0.5, 0.5, 0.3842], ["Si", 0.6667, 0.8333, 0.3842], ["Si", 0.5, 1.0, 0.3842], ["Si", 0.6667, 0.3333, 0.3842], ["Si", 0.8333, 0.6667, 0.3842], ["Si", 0.8333, 0.1667, 0.3842], ["C", 0.1667, 0.6667, 0.3703], ["C", 0.3333, 0.0, 0.3703], ["C", 0.1667, 0.1667, 0.3703], ["C", 0.3333, 0.5, 0.3703], ["C", 0.5, 0.8333, 0.3703], ["C", 0.5, 0.3333, 0.3703], ["C", 0.6667, 0.6667, 0.3703], ["C", 0.8333, 0.0, 0.3703], ["C", 0.6667, 0.1667, 0.3703], ["C", 0.8333, 0.5, 0.3703], ["C", 0.0, 0.8333, 0.3703], ["C", 0.0, 0.3333, 0.3703], ["H", 0.1667, 0.6667, 0.3465], ["H", 0.3333, 0.0, 0.3465], ["H", 0.1667, 0.1667, 0.3465], ["H", 0.3333, 0.5, 0.3465], ["H", 0.5, 0.8333, 0.3465], ["H", 0.5, 0.3333, 0.3465], ["H", 0.6667, 0.6667, 0.3465], ["H", 0.8333, 0.0, 0.3465], ["H", 0.6667, 0.1667, 0.3465], ["H", 0.8333, 0.5, 0.3465], ["H", 0.0, 0.8333, 0.3465], ["H", 0.0, 0.3333, 0.3465], ["Si", 0.9996, 0.502, 0.998], ["Si", 0.1606, 0.8291, 0.9997], ["Si", 0.0024, 0.9979, 0.9991], ["Si", 0.168, 0.3373, 0.9988], ["Si", 0.3345, 0.673, 0.9977], ["Si", 0.3357, 0.1724, 0.9981], ["Si", 0.5001, 0.5054, 0.9999], ["Si", 0.6715, 0.8376, 0.9995], ["Si", 0.5021, 0.0013, 0.0083], ["Si", 0.6683, 0.3329, 0.9996], ["Si", 0.8275, 0.6623, 0.9999], ["Si", 0.8379, 0.1666, 0.9984], ["C", 0.1674, 0.6675, 0.0131], ["C", 0.3324, 0.0008, 0.0124], ["C", 0.1679, 0.1679, 0.0129], ["C", 0.3335, 0.5051, 0.013], ["C", 0.5023, 0.8344, 0.0141], ["C", 0.5016, 0.3362, 0.0132], ["C", 0.6663, 0.6697, 0.0142], ["C", 0.8371, 0.0019, 0.0135], ["C", 0.6703, 0.1673, 0.0138], ["C", 0.8332, 0.4993, 0.0139], ["C", 0.9972, 0.8306, 0.0138], ["C", 0.0, 0.335, 0.0129], ["Si", 0.1661, 0.6656, 0.0551], ["Si", 0.3324, 0.0, 0.0562], ["Si", 0.1668, 0.1673, 0.055], ["Si", 0.3327, 0.501, 0.0551], ["Si", 0.5003, 0.8324, 0.0565], ["Si", 0.5001, 0.3346, 0.0552], ["Si", 0.667, 0.6673, 0.0557], ["Si", 0.8348, 0.0005, 0.0553], ["Si", 0.6685, 0.1675, 0.0565], ["Si", 0.8334, 0.5002, 0.0554], ["Si", 0.9987, 0.832, 0.0555], ["Si", 0.0002, 0.3335, 0.0549], ["C", 0.1667, 0.5, 0.0697], ["C", 0.3333, 0.8333, 0.0697], ["C", 0.1667, 1.0, 0.0697], ["C", 0.3333, 0.3333, 0.0697], ["C", 0.5, 0.6667, 0.0697], ["C", 0.5, 0.1667, 0.0697], ["C", 0.6667, 0.5, 0.0697], ["C", 0.8333, 0.8333, 0.0697], ["C", 0.6667, 1.0, 0.0697], ["C", 0.8333, 0.3333, 0.0697], ["C", 0.0, 0.6667, 0.0697], ["C", 0.0, 0.1667, 0.0697], ["Si", 0.1667, 0.5, 0.1116], ["Si", 0.3333, 0.8333, 0.1116], ["Si", 0.1667, 1.0, 0.1116], ["Si", 0.3333, 0.3333, 0.1116], ["Si", 0.5, 0.6667, 0.1116], ["Si", 0.5, 0.1667, 0.1116], ["Si", 0.6667, 0.5, 0.1116], ["Si", 0.8333, 0.8333, 0.1116], ["Si", 0.6667, 1.0, 0.1116], ["Si", 0.8333, 0.3333, 0.1116], ["Si", 0.0, 0.6667, 0.1116], ["Si", 0.0, 0.1667, 0.1116], ["C", 0.1667, 0.6667, 0.1256], ["C", 0.3333, 0.0, 0.1256], ["C", 0.1667, 0.1667, 0.1256], ["C", 0.3333, 0.5, 0.1256], ["C", 0.5, 0.8333, 0.1256], ["C", 0.5, 0.3333, 0.1256], ["C", 0.6667, 0.6667, 0.1256], ["C", 0.8333, 0.0, 0.1256], ["C", 0.6667, 0.1667, 0.1256], ["C", 0.8333, 0.5, 0.1256], ["C", 0.0, 0.8333, 0.1256], ["C", 0.0, 0.3333, 0.1256], ["Si", 0.1667, 0.6667, 0.1675], ["Si", 0.3333, 0.0, 0.1675], ["Si", 0.1667, 0.1667, 0.1675], ["Si", 0.3333, 0.5, 0.1675], ["Si", 0.5, 0.8333, 0.1675], ["Si", 0.5, 0.3333, 0.1675], ["Si", 0.6667, 0.6667, 0.1675], ["Si", 0.8333, 0.0, 0.1675], ["Si", 0.6667, 0.1667, 0.1675], ["Si", 0.8333, 0.5, 0.1675], ["Si", 0.0, 0.8333, 0.1675], ["Si", 0.0, 0.3333, 0.1675], ["C", 1.0, 0.5, 0.1813], ["C", 0.1667, 0.8333, 0.1813], ["C", 0.0, 0.0, 0.1813], ["C", 0.1667, 0.3333, 0.1813], ["C", 0.3333, 0.6667, 0.1813], ["C", 0.3333, 0.1667, 0.1813], ["C", 0.5, 0.5, 0.1813], ["C", 0.6667, 0.8333, 0.1813], ["C", 0.5, 1.0, 0.1813], ["C", 0.6667, 0.3333, 0.1813], ["C", 0.8333, 0.6667, 0.1813], ["C", 0.8333, 0.1667, 0.1813], ["Si", 1.0, 0.5, 0.2233], ["Si", 0.1667, 0.8333, 0.2233], ["Si", 0.0, 0.0, 0.2233], ["Si", 0.1667, 0.3333, 0.2233], ["Si", 0.3333, 0.6667, 0.2233], ["Si", 0.3333, 0.1667, 0.2233], ["Si", 0.5, 0.5, 0.2233], ["Si", 0.6667, 0.8333, 0.2233], ["Si", 0.5, 1.0, 0.2233], ["Si", 0.6667, 0.3333, 0.2233], ["Si", 0.8333, 0.6667, 0.2233], ["Si", 0.8333, 0.1667, 0.2233], ["C", 0.1667, 0.6667, 0.2372], ["C", 0.3333, 0.0, 0.2372], ["C", 0.1667, 0.1667, 0.2372], ["C", 0.3333, 0.5, 0.2372], ["C", 0.5, 0.8333, 0.2372], ["C", 0.5, 0.3333, 0.2372], ["C", 0.6667, 0.6667, 0.2372], ["C", 0.8333, 0.0, 0.2372], ["C", 0.6667, 0.1667, 0.2372], ["C", 0.8333, 0.5, 0.2372], ["C", 0.0, 0.8333, 0.2372], ["C", 0.0, 0.3333, 0.2372], ["H", 0.1667, 0.6667, 0.261], ["H", 0.3333, 0.0, 0.261], ["H", 0.1667, 0.1667, 0.261], ["H", 0.3333, 0.5, 0.261], ["H", 0.5, 0.8333, 0.261], ["H", 0.5, 0.3333, 0.261], ["H", 0.6667, 0.6667, 0.261], ["H", 0.8333, 0.0, 0.261], ["H", 0.6667, 0.1667, 0.261], ["H", 0.8333, 0.5, 0.261], ["H", 0.0, 0.8333, 0.261], ["H", 0.0, 0.3333, 0.261], ["Zr", 0.6566, 0.6746, 0.7994], ["O", 0.0591, 0.4945, 0.6986], ["O", 0.2271, 0.8312, 0.7014], ["Ho", 0.6379, 0.4569, 0.9366], ["Ho", 0.0506, 0.6807, 0.674], ["Ho", 0.3651, 0.0091, 0.6734], ["Zr", 0.5582, 0.3139, 0.8019], ["O", 0.18, 0.8512, 0.6432], ["O", 0.8942, 0.076, 0.8513], ["O", 0.6021, 0.9842, 0.833], ["O", 0.0628, 0.9184, 0.8389], ["O", 0.9838, 0.4785, 0.7759], ["O", 0.7434, 0.2332, 0.8959], ["O", 0.0844, 0.2782, 0.8116], ["O", 0.8171, 0.8944, 0.7966], ["O", 0.4919, 0.7049, 0.7845], ["Ho", 0.8211, 0.346, 0.6769], ["Ho", 0.0799, 0.2861, 0.8642], ["O", 0.9979, 0.5071, 0.9622], ["O", 0.3581, 0.7101, 0.9619], ["O", 0.6583, 0.6663, 0.8439], ["Ho", 0.9343, 0.3436, 0.9285], ["O", 0.8086, 0.6462, 0.9637], ["Ho", 0.3047, 0.2943, 0.7393], ["O", 0.0289, 0.4497, 0.8838], ["Ho", 0.1473, 0.1076, 0.8108], ["Ho", 0.5237, 0.378, 0.677], ["O", 0.4518, 0.4447, 0.806], ["Ho", 0.661, 0.9858, 0.6715], ["O", 0.9892, 0.4943, 0.6438], ["Ho", 0.4145, 0.941, 0.8068], ["O", 0.2846, 0.5133, 0.8515], ["O", 0.1649, 0.7849, 0.9018], ["O", 0.4275, 0.4851, 0.7055], ["Ho", 0.8504, 0.8629, 0.8625], ["O", 0.3153, 0.1479, 0.7046], ["Ho", 0.1995, 0.9301, 0.74], ["O", 0.3339, 0.169, 0.6457], ["O", 0.3856, 0.0765, 0.9034], ["Ho", 0.7778, 0.5224, 0.7443], ["O", 0.6953, 0.6828, 0.7509], ["O", 0.0382, 0.2161, 0.9118], ["Ho", 0.804, 0.0944, 0.808], ["O", 0.246, 0.2079, 0.8625], ["Ho", 0.0115, 0.3522, 0.7405], ["Ho", 0.2735, 0.5166, 0.8011], ["Ho", 0.7873, 0.7634, 0.676], ["O", 0.5929, 0.1229, 0.6945], ["O", 0.7551, 0.5399, 0.7945], ["Ho", 0.3366, 0.8926, 0.9337], ["O", 0.9698, 0.9751, 0.6442], ["O", 0.6704, 0.3186, 0.9639], ["O", 0.5008, 0.9808, 0.6421], ["O", 0.1192, 0.2631, 0.7085], ["Ho", 0.5238, 0.6976, 0.93], ["O", 0.4514, 0.454, 0.9077], ["O", 0.5969, 0.3468, 0.8469], ["O", 0.3391, 0.1747, 0.9621], ["O", 0.8247, 0.171, 0.6466], ["Ho", 0.5533, 0.0391, 0.877], ["O", 0.552, 0.3283, 0.7529], ["Zr", 0.2106, 0.9954, 0.8749], ["O", 0.2592, 0.4664, 0.7535], ["Ho", 0.1892, 0.6631, 0.8626], ["Ho", 0.4593, 0.4507, 0.8584], ["O", 0.6583, 0.3331, 0.6447], ["O", 0.1546, 0.8299, 0.9636], ["O", 0.1275, 0.0833, 0.7609], ["Zr", 0.0085, 0.6414, 0.7985], ["Ho", 0.6222, 0.1476, 0.7446], ["O", 0.831, 0.1144, 0.7553], ["O", 0.3139, 0.6521, 0.6458], ["O", 0.7556, 0.5392, 0.6946], ["Ho", 0.1233, 0.1168, 0.6761], ["Ho", 0.4999, 0.673, 0.7365], ["O", 0.3289, 0.9171, 0.853], ["O", 0.6728, 0.8473, 0.9634], ["O", 0.6679, 0.8244, 0.6437], ["O", 0.6701, 0.8515, 0.7082], ["O", 0.9781, 0.6025, 0.8423], ["Ho", 0.978, 0.7554, 0.9298], ["O", 0.1729, 0.3439, 0.963], ["O", 0.8647, 0.6736, 0.6432], ["O", 0.8387, 0.1613, 0.962], ["Ho", 0.8121, 0.432, 0.8694], ["O", 0.005, 0.7575, 0.7621], ["O", 0.2231, 0.7014, 0.8095], ["Ho", 0.2554, 0.2646, 0.9304], ["O", 0.6514, 0.1891, 0.7934], ["O", 0.1625, 0.3117, 0.6454], ["Ho", 0.8654, 0.0041, 0.9321], ["O", 0.3613, 0.1278, 0.8053], ["O", 0.0267, 0.9419, 0.9001], ["Ho", 0.878, 0.9337, 0.7471], ["O", 0.7351, 0.8066, 0.9065], ["O", 0.0013, 0.9832, 0.9628], ["O", 0.9778, 0.9049, 0.704], ["O", 0.4807, 0.8543, 0.9063], ["O", 0.5035, 0.5168, 0.9637], ["O", 0.8082, 0.3437, 0.7262], ["Ho", 0.2373, 0.4796, 0.6778], ["O", 0.5039, 0.5038, 0.6447], ["O", 0.4036, 0.9621, 0.7575], ["O", 0.8188, 0.5545, 0.9064]]}, "definitions": "The barrier for holes is the channel's valence edge less the insulator's, and that for electrons is the insulator's conduction edge less the channel's. By our own rule, the glass's valence edge passes over one filled level for every 20 anions, which in oxides usually puts it 0.2 to 0.7 eV under the highest, and with nitrogen can put it further. Its conduction edge passes over up to as many empty levels that are spread over fewer than ten atoms.", "run_times": ["r²SCAN and HSE06 on the channel's crystal in our DFT code (8 atoms): 8 s on 16 vCPUs (Intel Xeon).", "melt, quench and vibrations of the glass with PET-MAD, 6 runs (97 atoms): 1,484 to 1,736 s each on 4 vCPUs (AMD EPYC).", "r²SCAN relaxation of the glass in our DFT code, 6 runs (97 atoms): 338 to 643 s each on 16 vCPUs (AMD EPYC, Intel Xeon).", "levels of the glass in our DFT code, once with HSE06 and twice with dielectric-dependent PBE0, 6 runs (97 atoms): 226 to 425 s each on 16 vCPUs (AMD EPYC, Intel Xeon).", "melt and quench of the insulator on the channel with PET-MAD, 10 runs (272 atoms): 671 to 1,407 s each on 16 vCPUs (AMD EPYC, Intel Xeon).", "r²SCAN relaxation of the stack in our DFT code, 10 runs (368 atoms): 283 to 632 s each on 16 vCPUs (AMD EPYC, Intel Xeon)."]}